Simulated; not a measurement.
{"series": "Loss of a proton from Fe(III) with n × 1,2,4-triazole, at a net charge of +3", "what_changes": "the number of ligands, n", "about": "These values are gathered from the members' own records, and the series may have further members that aren't given here. A pair of members is compared in the methods that have both. The methods disagree on it if two put it in opposite orders, each by more than any stated margin, and it's otherwise too close to tell if one is within that margin. Signs are counted likewise. A percentage is null where the mean size is within the margin. Agreement between methods doesn't show that they're right.", "quantities": [{"quantity": "pKa, with 12 outer waters", "methods_and_checks": ["Single points in def2-TZVPD and SMD water, with any CCSD(T) in a local approximation (DLPNO) and near its basis limit, on B3LYP-D4's structures and vibrations of the lowest forms that a learned potential proposed, at 25 °C. Any CCSD(T) has ωB97M-V's outer waters. All methods share their arrangements, which scatter by about 6 kJ/mol a solute, so small differences between members may be chance. Against 183 pKa values of complexes and oxoacids that were measured, or follow from measured constants, ωB97M-V's values with 12 outer waters were 1.6 powers of ten off on average (26% of their mean size), with a mean error of −0.3. The other methods' average misses were: PBE0-D3(BJ) 2.2, r²SCAN-D4 2.6, CCSD(T) 2.1 (on 81). Between like-charged cases that differ only in the ion or the ligand, the 1548 changes were off by 55% of their measured mean size, and 90% of the 1221 of a power of ten or more had the right sign. Within one oxidation state, the 563 changes were off by 80% of their measured mean size, and 85% of the 362 of a power of ten or more had the right sign. The check of ωB97M-V, whose marks were 2 powers of ten, 50% and 85%, was missed. "], "members": [{"member": "n = 1", "note": "[Fe(C₂H₃N₃)(H₂O)₅]³⁺ ⇌ [Fe(C₂H₃N₃)(OH)(H₂O)₄]²⁺ + H⁺.", "ωB97M-V": 1.2, "PBE0-D3(BJ)": 1.3, "r²SCAN-D4": 0.0}, {"member": "n = 2", "note": "[Fe(C₂H₃N₃)₂(H₂O)₄]³⁺ ⇌ [Fe(C₂H₃N₃)₂(OH)(H₂O)₃]²⁺ + H⁺.", "ωB97M-V": -1.5, "PBE0-D3(BJ)": -1.4, "r²SCAN-D4": -2.6}], "agreement": {"margin": 0.5, "all methods": {"on_each_member's_sign": {"agree": 1, "disagree": 0, "too_close_to_tell": 1}, "on_each_pair's_order": {"agree": 1, "disagree": 0}}, "PBE0-D3(BJ) against ωB97M-V": {"on_each_member's_sign": {"agree": 2, "disagree": 0}, "on_each_pair's_order": {"agree": 1, "disagree": 0}, "mean_difference": 0.1, "mean_absolute_difference_as_percent_of_the_mean_size": 7.4, "mean_absolute_difference_in_changes_between_members_as_percent_of_their_mean_size": 0.0}, "r²SCAN-D4 against ωB97M-V": {"on_each_member's_sign": {"agree": 1, "disagree": 0, "too_close_to_tell": 1}, "on_each_pair's_order": {"agree": 1, "disagree": 0}, "mean_difference": -1.15, "mean_absolute_difference_as_percent_of_the_mean_size": 85.2, "mean_absolute_difference_in_changes_between_members_as_percent_of_their_mean_size": 3.7}}}, {"quantity": "pKa, with no outer waters", "methods_and_checks": ["Single points in def2-TZVPD and SMD water, with any CCSD(T) in a local approximation (DLPNO) and near its basis limit, on B3LYP-D4's structures and vibrations of the lowest forms that a learned potential proposed, at 25 °C. Each species' form was chosen by ωB97M-V, allowing for outer waters, and so needn't be its lowest without them, or in another method. Against 184 pKa values of complexes and oxoacids that were measured, or follow from measured constants, ωB97M-V's values with no outer waters were 3.7 powers of ten off on average (61% of their mean size), with a mean error of −1.6. The other methods' average misses were: PBE0-D3(BJ) 3.7, r²SCAN-D4 3.6, LC-ωPBE-D3(BJ) 3.8, CCSD(T) 4.3 (on 98). Between like-charged cases that differ only in the ion or the ligand, the 1583 changes were off by 91% of their measured mean size, and 87% of the 1256 of a power of ten or more had the right sign. Within one oxidation state, the 564 changes were off by 118% of their measured mean size, and 85% of the 363 of a power of ten or more had the right sign. The check of ωB97M-V, whose marks were 2 powers of ten, 50% and 85%, was missed. "], "members": [{"member": "n = 1", "note": "[Fe(C₂H₃N₃)(H₂O)₅]³⁺ ⇌ [Fe(C₂H₃N₃)(OH)(H₂O)₄]²⁺ + H⁺.", "ωB97M-V": -8.3, "PBE0-D3(BJ)": -5.7, "r²SCAN-D4": -7.7, "LC-ωPBE-D3(BJ)": -6.0}, {"member": "n = 2", "note": "[Fe(C₂H₃N₃)₂(H₂O)₄]³⁺ ⇌ [Fe(C₂H₃N₃)₂(OH)(H₂O)₃]²⁺ + H⁺.", "ωB97M-V": -8.7, "PBE0-D3(BJ)": -5.7, "r²SCAN-D4": -7.9, "LC-ωPBE-D3(BJ)": -6.1}], "agreement": {"margin": 0.5, "all methods": {"on_each_member's_sign": {"agree": 2, "disagree": 0}, "on_each_pair's_order": {"agree": 0, "disagree": 0, "too_close_to_tell": 1}}, "PBE0-D3(BJ) against ωB97M-V": {"on_each_member's_sign": {"agree": 2, "disagree": 0}, "on_each_pair's_order": {"agree": 0, "disagree": 0, "too_close_to_tell": 1}, "mean_difference": 2.8, "mean_absolute_difference_as_percent_of_the_mean_size": 32.9, "mean_absolute_difference_in_changes_between_members_as_percent_of_their_mean_size": null}, "r²SCAN-D4 against ωB97M-V": {"on_each_member's_sign": {"agree": 2, "disagree": 0}, "on_each_pair's_order": {"agree": 0, "disagree": 0, "too_close_to_tell": 1}, "mean_difference": 0.7, "mean_absolute_difference_as_percent_of_the_mean_size": 8.2, "mean_absolute_difference_in_changes_between_members_as_percent_of_their_mean_size": null}, "LC-ωPBE-D3(BJ) against ωB97M-V": {"on_each_member's_sign": {"agree": 2, "disagree": 0}, "on_each_pair's_order": {"agree": 0, "disagree": 0, "too_close_to_tell": 1}, "mean_difference": 2.45, "mean_absolute_difference_as_percent_of_the_mean_size": 28.8, "mean_absolute_difference_in_changes_between_members_as_percent_of_their_mean_size": null}}}]}